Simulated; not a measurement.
{"material": "amorphous Ge₂₃Se₄₈Te₂₉", "nominal_atomic_percent": {"Ge": 23.0, "Se": 48.0, "Te": 29.0}, "how_its_cells_were_made": "A learned potential (a NEP) cooled 6 melts of about 100 atoms (starting temperature 1200 K) at 0.7 K/ps, under 0.3 GPa, and another, PET-MAD, annealed them. VASP, in r²SCAN+rVV10 without spin, then relaxed each glass's atoms and volume at 0 K. The melts were cooled under a load, which was chosen to bring six trial glasses near their measured densities. So fast a quench leaves more disorder than a real glass has, and the composition may really crystallise or unmix.", "cell": "Number 2 of 6. One cell's values scatter about the glass's.", "atoms_in_the_cell": {"Ge": 23, "Se": 48, "Te": 29}, "structure": {"method": "A learned potential's quench, last relaxed in r²SCAN+rVV10 by our DFT code.", "cubic_cell_side_angstrom": 14.76, "positions_angstrom": {"Ge": [[8.31, 9.35, 8.9], [14.75, 10.21, 11.75], [13.92, 8.86, 14.43], [5.84, 1.41, 8.73], [4.57, 4.15, 8.21], [6.97, 0.01, 11.57], [8.16, 6.68, 4.08], [9.71, 13.21, 13.3], [11.87, 0.21, 4.03], [4.05, 0.1, 13.87], [6.59, 11.71, 6.94], [9.4, 5.95, 8.55], [4.36, 9.15, 14.02], [6.41, 7.15, 1.13], [1.02, 8.81, 8.61], [13.24, 2.63, 2.68], [5.35, 2.79, 3.66], [9.94, 7.3, 11.24], [1.4, 1.64, 13.62], [0.91, 4.8, 8.86], [7.97, 3.87, 0.93], [0.26, 1.46, 6.83], [8.28, 1.15, 3.3]], "Se": [[9.64, 14.25, 4.32], [6.69, 9.15, 14.62], [12.21, 9.01, 1.24], [8.69, 11.49, 8.0], [8.97, 7.84, 7.16], [2.17, 3.83, 13.08], [8.62, 6.13, 1.53], [7.4, 2.76, 4.83], [13.81, 1.6, 13.58], [9.71, 9.6, 10.82], [12.48, 4.37, 1.28], [1.99, 9.32, 10.73], [4.01, 7.27, 12.7], [11.12, 14.75, 12.07], [14.6, 3.4, 10.44], [5.33, 5.48, 6.33], [0.47, 10.82, 13.99], [6.35, 13.92, 6.21], [2.72, 1.1, 0.8], [4.05, 2.01, 7.31], [6.12, 10.21, 5.17], [3.08, 5.4, 9.56], [12.92, 13.08, 5.01], [7.97, 6.18, 10.48], [6.26, 3.51, 9.77], [9.31, 13.69, 0.77], [11.47, 6.39, 9.67], [2.41, 0.02, 12.16], [7.79, 12.59, 12.05], [11.04, 11.22, 13.52], [0.76, 3.79, 6.73], [6.07, 8.86, 9.57], [5.19, 14.31, 10.07], [6.52, 14.54, 2.36], [9.47, 8.81, 3.71], [14.46, 6.84, 8.67], [12.21, 2.44, 4.81], [12.69, 0.48, 1.82], [6.07, 1.27, 13.39], [9.57, 2.32, 1.68], [8.0, 3.92, 13.31], [12.9, 1.03, 7.98], [13.22, 8.44, 12.15], [10.58, 6.75, 13.45], [4.62, 0.52, 3.6], [0.8, 3.06, 3.07], [5.86, 7.43, 3.38], [5.7, 3.28, 1.34]], "Te": [[3.7, 4.5, 4.68], [0.76, 6.87, 0.31], [1.25, 0.94, 4.39], [8.86, 1.48, 10.58], [1.48, 11.14, 4.88], [1.34, 14.21, 8.16], [5.16, 12.55, 14.71], [2.93, 8.77, 6.8], [13.27, 13.81, 13.3], [10.49, 4.24, 13.05], [2.9, 9.17, 1.47], [14.62, 12.54, 3.13], [11.02, 11.47, 1.3], [12.2, 3.31, 8.87], [13.52, 6.18, 2.75], [1.37, 7.26, 4.94], [13.64, 8.52, 5.15], [11.92, 6.35, 5.16], [3.98, 11.25, 12.54], [0.16, 5.31, 12.6], [3.48, 11.87, 2.14], [8.1, 0.48, 7.85], [4.66, 5.64, 14.61], [13.82, 12.16, 10.37], [9.73, 3.84, 7.17], [4.73, 10.87, 8.64], [13.7, 10.34, 8.21], [7.88, 10.74, 3.4], [2.97, 13.13, 6.22]]}}, "density": {"method": "The volume that VASP's r²SCAN+rVV10 gave after the learned potential's quench.", "known_error": "It was about 4% under the measured density in 32 chalcogenide glasses and films.", "g_per_cm3": 4.73}, "thermal_conductivity": {"method": "Calculated by the harmonic theory of Allen and Feldman, in r²SCAN+rVV10 without spin, by our plane-wave PAW DFT code. That relaxed the cell's atoms again at its volume, to 0.003 eV/Å, and found its force constants by perturbation theory, at 300 eV and Γ. They were interpolated to 4×4×4 wavevectors. The long-ranged forces of the Born charges are left out in this cell, where the filled and empty levels at that k-point, which may be a defect's, lie within 0.5 eV, and the levels there are smeared by 0.05 eV. A mode's diffusivity sums its couplings to the others by the heat flux, and we gave that sum's delta function a Gaussian's standard deviation of 0.34 meV, which is four spacings of the lower half of the modes. The modes have Bose–Einstein statistics, and the structure is frozen at every temperature. Anharmonicity, the long free paths of sound waves, any electrons' heat and a film's interfaces are left out.", "known_error": "It usually reads low, and it failed its check on changes. For about 35 chalcogenide glasses and films at room temperature, it gave a median of about 0.75 of the measured value, and 0.6 to 1.15 for eight in ten. Most bulk selenides read about 0.7, as did Ge₂Sb₂Te₅, the best-measured film, while one laboratory's films and two Te-rich glasses mostly read high. It followed the changes among bulk Ge–Ga–Se glasses, but among like tellurides it did worse than assuming none. Other temperatures are unchecked, and many such glasses soften or crystallise below 600 K.", "at_300_k_w_per_m_k": 0.127, "along_x_y_and_z_at_300_k_w_per_m_k": [0.129, 0.137, 0.115], "by_temperature_w_per_m_k": {"100 K": 0.119, "150 K": 0.124, "200 K": 0.125, "250 K": 0.126, "300 K": 0.127, "400 K": 0.127, "500 K": 0.128, "600 K": 0.128}}, "run_times": ["r²SCAN+rVV10 relaxation, perturbation theory and Allen–Feldman sums in our DFT code (100 atoms): 1,127 s on 16 vCPUs (AMD EPYC)."]}